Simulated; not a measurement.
{"formula": "Rb2NaCrOF5", "space_group": "Fmm2", "property": "band gap", "method": {"name": "HSE06, without phonons or spin–orbit coupling", "program": "dft", "known_error": "In our tests on 44 magnetic insulators of 3d metals, HSE06 missed the measured gap, mostly an edge of absorption, by 0.7 eV on average, and was usually too wide."}, "notes": ["The least direct gap is taken within one spin.", "Coordinates of k are in the reciprocal axes of the conventional cell.", "The remaining notes are on the crystal's structure and ground state.", "r²SCAN+U can choose the wrong magnetic order, or give one to a crystal that really has none.", "With a U, an order of the d orbitals can distort a crystal far more than it really does."], "caution": "The crystal's structure or ground state is in some doubt; see the notes after the results.", "structure": {"cell": {"a": 8.338, "b": 8.458, "c": 8.351}, "sites": [["Rb", "8b", 0.25, 0.25, 0], ["Na", "4a", 0, 0, 0.2502], ["Cr", "4a", 0, 0, 0.737], ["O", "4a", 0, 0, 0.536], ["F", "4a", 0, 0, 0.9769], ["F", "8c", 0, 0.2274, 0.7499], ["F", "8d", 0.2257, 0, 0.7595]], "relaxed_in": "r²SCAN+U (U = 1 eV on Cr)", "starting_structure": "a calculated one from the Alexandria database"}, "values": {"band_gap_eV": 2.49, "gap_type": "indirect", "valence_top_at": "zone-boundary point k = (0, 0, 1)", "conduction_bottom_at": "zone-boundary point k = (0, 1, 0)", "least_direct_gap_eV": 2.65, "least_direct_gap_at": "zone-boundary point k = (0, 1, 0)", "sizes_of_the_largest_moments_within_atomic_spheres_μB": {"Cr": 1.69, "O": 0.2}}, "ground_state": {"method": "r²SCAN+U", "program": "dft", "energy_above_hull_meV_per_atom": 74, "band_gap_eV": 0.72, "magnetic_order": "ferromagnetic", "kind_of_order_is_decided_in_this_method": false}, "notes_on_the_results": {"notes": ["Both edges belong to the majority spin.", "The remaining notes are on the crystal's structure and ground state.", "The crystal's structure is within 0.1 Å of space group I4mm.", "The crystal's relaxation began in space group I4mm with 10 atoms in the primitive cell, and didn't keep that symmetry.", "The magnetic order is undecided, since the lowest states are too close to rank with confidence."]}, "run_times": {"this_property": ["HSE06 single point (10 atoms, 4×4×4 k-mesh, spin-polarised): 46 s on 16 vCPUs (Intel Xeon)."]}}